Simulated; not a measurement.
{"formula": "MnPSe3", "space_group": "R-3", "property": "Bader charges", "method": {"name": "r²SCAN+rVV10, with Bader's analysis of the density", "program": "our DFT code", "known_error": "In our tests on over 100 crystals, our DFT code's and VASP's mean charges of an element differed by 0.01 e in the median, and by about 0.3 e at most, in perchlorates, where our DFT code's match a calculation with all the electrons."}, "notes": ["A Bader charge is not an oxidation state: in a salt it's usually smaller, and in an alloy it also counts how the atoms share the space.", "Our own script averages the atoms' charges, and gives any maximum of the density on a bond between two like atoms of a non-metal or metalloid to those atoms.", "The remaining notes are on the crystal's structure and ground state.", "Without a U, the gap in r²SCAN+rVV10 of a compound with moments on an open d shell can be several times too narrow.", "r²SCAN+rVV10 can choose the wrong magnetic order, or give one to a crystal that really has none."], "structure": {"cell": {"a": 6.354, "c": 20.071}, "sites": [["Mn", "6c", 0, 0, 0.1675], ["P", "6c", 0, 0, 0.4446], ["Se", "18f", -0.0009, 0.3351, 0.2512]], "relaxed_in": "r²SCAN+rVV10", "starting_structure": "a calculated one from the Materials Project"}, "values": {"mean_charges_e": {"Mn": 1.16, "P": 0.42, "Se": -0.52}, "mean_basin_volumes_Å3": {"Mn": 12.6, "P": 14.8, "Se": 29.8}}, "ground_state": {"method": "r²SCAN+rVV10", "program": "our DFT code", "energy_above_hull_meV_per_atom": 0, "magnetic_order": "antiferromagnetic"}, "run_times": {"this_property": ["Our DFT code, r²SCAN+rVV10 single point with Bader charges (10 atoms, 196 k-points, spin-polarised): 23 s on 16 vCPUs (AMD EPYC)."]}}